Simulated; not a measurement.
{"formula": "BaSrCu2P2", "space_group": "P-3m1", "property": "electric field gradients and quadrupole couplings", "method": {"name": "r²SCAN", "program": "dft", "known_error": "In our tests on 74 crystals, 83 quadrupole couplings of various elements lay typically 10% from the measured ones, and within 25% four times in five, though small ones can be far off."}, "notes": ["The gradients are for atoms at rest. Vzz is the tensor's principal value of largest size. A coupling is the size of eQVzz/h, for the isotope's tabulated quadrupole moment Q (Stone, IAEA, INDC(NDS)-0833, 2021)."], "caution": "Some of these results are doubtful; see the notes after them.", "structure": {"cell": {"a": 4.144, "c": 8.866}, "sites": [["Ba", "1a", 0, 0, 0], ["Sr", "1b", 0, 0, 0.5], ["Cu", "2d", "1/3", "2/3", 0.2619], ["P", "2d", "1/3", "2/3", 0.738]], "relaxed_in": "r²SCAN", "starting_structure": "a calculated one from the Open Quantum Materials Database"}, "values": {"sites": {"Ba": {"Vzz_1e21_V_per_m2": -11.1, "asymmetry": 0.0, "isotope": "137Ba", "quadrupole_coupling_size_MHz": 63.2, "highest_NQR_line_MHz": 31.6}, "Sr": {"Vzz_1e21_V_per_m2": -2.56, "asymmetry": 0.0, "isotope": "87Sr", "quadrupole_coupling_size_MHz": 18.9, "highest_NQR_line_MHz": 3.15}, "Cu": {"Vzz_1e21_V_per_m2": 12.3, "asymmetry": 0.0, "Vzz_axis": "along c", "isotope": "63Cu", "quadrupole_coupling_size_MHz": 65.5, "highest_NQR_line_MHz": 32.7}, "P": {"Vzz_1e21_V_per_m2": -2.28, "asymmetry": 0.0}}}, "ground_state": {"method": "r²SCAN", "program": "dft", "energy_above_hull_meV_per_atom": 2, "magnetic_order": "none"}, "notes_on_the_results": {"notes": ["By Löwdin's projections, Cu's d orbitals hold 9.74 electrons, and dxy + dx²−y² − (dxz + dyz)/2 − dz² is −0.01, with z along the axis of Vzz. These counts move charge from anions to cations, so they compare only between sites with like neighbours, and to about 0.03 electron. A positive imbalance makes Vzz more positive, but uneven p orbitals, which aren't counted, often outweigh it.", "At Ba, Sr and P, a coarser mesh of k-points may change the gradient by up to a quarter, or by 0.04 × 10²¹ V/m² where it is small."]}, "run_times": {"this_property": ["r²SCAN single point with electric field gradients (6 atoms, 3,600 k-points): 12 s on 16 vCPUs (AMD EPYC).", "r²SCAN single point with electric field gradients (6 atoms, 1,575 k-points): 21 s on 4 vCPUs (AMD EPYC).", "r²SCAN single point (6 atoms, 882 k-points): 19 s on 4 vCPUs (AMD EPYC).", "Together these used 5.9 vCPU-minutes."]}}